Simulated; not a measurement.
{"formula": "C13H10Cl2N2O", "space_group": "P-1", "property": "Bader charges", "method": {"name": "r²SCAN+rVV10, with Bader's analysis of the density", "program": "our DFT code", "known_error": "In our tests on over 100 crystals, our DFT code's and VASP's mean charges of an element differed by 0.01 e in the median, and by about 0.3 e at most, in perchlorates, where our DFT code's match a calculation with all the electrons."}, "notes": ["Sites are numbered by element in the order of the structure's list, and are given only where an element's atoms differ by 0.05 e or more.", "A Bader charge is not an oxidation state: in a salt it's usually smaller, and in an alloy it also counts how the atoms share the space.", "Our own script averages the atoms' charges, and gives any maximum of the density on a bond between two like atoms of a non-metal or metalloid to those atoms.", "The remaining notes are on the crystal's structure and ground state.", "In a crystal of molecules, the gap in r²SCAN+rVV10 was typically 35 to 45% narrower than by G₀W₀ in our tests."], "structure": {"cell": {"a": 6.872, "b": 7.773, "c": 11.841, "alpha": 105.56, "beta": 101.89, "gamma": 96.76}, "sites": [["C", "2i", 0.0567, 0.3204, 0.3144], ["C", "2i", 0.0594, 0.1372, 0.2562], ["C", "2i", 0.1152, 0.6057, 0.7151], ["C", "2i", 0.2348, 0.4267, 0.4057], ["C", "2i", 0.2714, 0.7548, 0.9367], ["C", "2i", 0.2973, 0.6239, 0.1873], ["C", "2i", 0.3113, 0.6975, 0.8104], ["C", "2i", 0.3175, 0.3961, 0.7006], ["C", "2i", 0.3757, 0.4671, 0.1472], ["C", "2i", 0.393, 0.2401, 0.6594], ["C", "2i", 0.4148, 0.8601, 0.7801], ["C", "2i", 0.4117, 0.7682, 0.2839], ["C", "2i", 0.4325, 0.5459, 0.7949], ["H", "2i", 0.01, 0.3541, 0.5911], ["H", "2i", 0.1466, 0.6347, 0.1433], ["H", "2i", 0.1796, 0.8606, 0.9448], ["H", "2i", 0.1928, 0.639, 0.955], ["H", "2i", 0.3285, 0.9698, 0.7931], ["H", "2i", 0.3643, 0.3565, 0.4204], ["H", "2i", 0.348, 0.8878, 0.3145], ["H", "2i", 0.4147, 0.8067, 1.0046], ["H", "2i", 0.4261, 0.8205, 0.6863], ["H", "2i", 0.4338, 0.0901, 0.1603], ["O", "2i", 0.2481, 0.5861, 0.4658], ["N", "2i", 0.0645, 0.9862, 0.2109], ["N", "2i", 0.1281, 0.4354, 0.659], ["Cl", "2i", 0.2286, 0.2934, 0.0229], ["Cl", "2i", 0.2478, 0.0628, 0.5388]], "relaxed_in": "r²SCAN+rVV10", "starting_structure": "a measured one from the Crystallography Open Database"}, "values": {"mean_charges_e": {"C": 0.25, "H": 0.1, "O": -1.2, "N": -1.32, "Cl": -0.23}, "charges_of_unlike_sites_e": {"C1": 0.11, "C2": 0.91, "C3": 0.55, "C4": 0.97, "C5": -0.02, "C6": 0.02, "C7": 0.09, "C8": 0.41, "C9": 0.06, "C10": 0.1, "C11": -0.03, "C12": 0.04, "C13": 0.03, "H1": 0.52, "H2": 0.09, "H3": 0.05, "H4": 0.02, "H5": 0.04, "H6": 0.07, "H7": 0.11, "H8": 0.04, "H9": 0.04, "H10": 0.05}, "mean_basin_volumes_Å3": {"C": 9.2, "H": 6.0, "O": 17.6, "N": 18.1, "Cl": 29.7}}, "ground_state": {"method": "r²SCAN+rVV10", "program": "our DFT code", "energy_above_hull_meV_per_atom": 327, "magnetic_order": "none"}, "notes_on_the_results": {"notes": ["The remaining notes are on the crystal's structure and ground state.", "Its volume ends 7% smaller than in the measured structure from which it began. The calculation leaves out thermal and zero-point expansion."]}, "run_times": {"this_property": ["Our DFT code, r²SCAN+rVV10 single point with Bader charges (56 atoms, 80 k-points): 27 s on 16 vCPUs (Intel Xeon)."]}}